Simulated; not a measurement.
{"formula": "In2Se3", "space_group": "Cc", "property": "point defect", "of": {"defect": "interstitial H"}, "method": {"name": "r²SCAN+rVV10 supercell at one k-point, searched from several starting structures in PBEsol, corrected for its size, and set against HSE06's band edges", "program": "VASP 6.6.1, with our DFT code for the band edges and the permittivity, and pydefect 0.10.1 for the correction", "known_error": "Hydrogen's levels were 0.07 eV from measured ones on average in eight semiconductors; formation energies were 0.5 eV off for Schottky and Frenkel pairs, nearly all in halides, and a like calculation of neutral oxygen vacancies was 0.8 eV off."}, "notes": ["Charges from +1 to −1 were calculated, in a supercell of 50 atoms whose images lie 11.6 Å apart. There, at one mean-value k-point, away from Γ, VASP relaxed twelve defect structures with PBEsol, and then, with r²SCAN+rVV10, the best at each charge that the defect held. A relaxation stops, often at its first step in the second functional, once it is predicted to gain under 4 meV more in the first or 8 meV in the second, and that gain is counted. One that runs out of steps may have up to 50 meV left. The size correction (after Kumagai and Oba) uses a static permittivity of 9.7 to 13.5 by axis.", "H₂ is taken as no richer than at 1000 K and 1 bar, and all else is at 0 K."], "caution": "Some of these results are doubtful; see the notes after them.", "structure": {"cell": {"a": 7.093, "b": 12.275, "c": 7.077, "beta": 109.23}, "sites": [["In", "4a", 0, 0.0847, 0], ["In", "4a", 0.0281, 0.2558, 0.5036], ["Se", "4a", 0.1249, 0.4243, 0.3517], ["Se", "4a", 0.138, 0.2669, 0.8956], ["Se", "4a", 0.1781, 0.0801, 0.3912]], "relaxed_in": "r²SCAN+rVV10", "starting_structure": "a calculated one from the Alexandria database"}, "values": {"host_band_gap_eV": 1.48, "stable_charges": [1, -1], "further_charges_may_be_stable": true, "transition_levels": [{"charges": "+1/-1", "above_valence_band_eV": 1.46, "below_conduction_band_eV": 0.02}], "formation_energy_with_fermi_level_at_valence_band_top_eV": {"+1": 0.06, "-1": 2.98}, "formation_energy_with_fermi_level_in_mid_gap_eV": 0.8, "growth_for_these_energies": {"favours_the_defect": "most", "chemical_potentials_from_elements_at_0_K_eV": {"H": -0.71}, "in_equilibrium_with": ["H₂ gas at 1000 K and 1 bar"]}}, "ground_state": {"method": "r²SCAN+rVV10", "program": "our DFT code", "energy_above_hull_meV_per_atom": 9, "magnetic_order": "none"}, "repeats": [{"of": "the study of a defect", "report": ["With r²SCAN+rVV10, our DFT code recomputed the charge states that are stable or nearly so, on VASP's structures, with its own PAW files and elemental energies. The conditions of growth, the permittivity and HSE06's shift of the band edges weren't recomputed. Our DFT code's orbitals weren't examined, so VASP's runs decide which states count, and which of them move with a band edge. VASP's values are in brackets. Counting from the valence-band top, it has (+1/−1) at 1.46 eV (1.46 eV). The defect's formation energy in mid-gap is 0.81 eV (0.80 eV), and its cost as H⁺ at the valence-band top is 0.07 eV (0.06 eV)."], "run_times": {"this_calculation": ["Our DFT code, r²SCAN+rVV10 single point, 3 runs (1 k-point): from 42 s (50 atoms) to 61 s (51 atoms, charged cell) on 4 vCPUs (Intel Xeon), summing to 2.4 min.", "Our DFT code, r²SCAN+rVV10 single point (51 atoms, 1 k-point, spin-polarised): 32 s on 16 vCPUs (Intel Xeon).", "pydefect, finite-size charge corrections, 2 runs: 2 s each on 4 vCPUs (Intel Xeon).", "Our DFT code, r²SCAN+rVV10 single point with band energies, 2 runs (10 atoms, 4×4×4 k-mesh): 29 s (bands at 4 k-points) and 40 s (bands at 26 k-points) on 4 vCPUs (Intel Xeon).", "Together these used 23 vCPU-minutes."]}}], "notes_on_the_results": {"notes": ["Aligned by the mean electrostatic potential, HSE06's valence-band top lies 0.29 eV below r²SCAN+rVV10's, and its conduction-band bottom 0.19 eV above r²SCAN+rVV10's, whose gap is 1.00 eV with the supercell's settings. Unless it is said below, a deep level stays put while those edges move, so its depth changes by that edge's shift.", "The level (+1/−1) takes more than one electron at once, but there the charge 0 lies 0.01 eV higher by a hydrogen-like estimate, so near that a negative U isn't shown.", "At a charge of +1, it has 1 Se at 1.52 Å. At a charge of −1, it has 3 In at 1.98 to 2.19 Å.", "The level (+1/−1) lies so near the conduction-band bottom that the charge −1 may not be stable. Only its likeliest places were calculated, so a lower one may have been missed. Only the nearest neighbours are listed, so longer bonds may be left out.", "The remaining notes are on the crystal's structure and ground state.", "The crystal lies 9 meV per atom above another structure of this formula, one built by analogy with a form of In₂S₃, in space group I4_1/amd.", "At its size, the gap in r²SCAN+rVV10 is typically 20 to 40% too narrow, by our tests, and can be under half the real one."]}, "run_times": {"this_property": ["Our DFT code, r²SCAN single point, 2 runs (10 atoms): 14 s (36 k-points) and 36 s (135 k-points) on 4 vCPUs (AMD EPYC).", "Our DFT code, r²SCAN single point with band energies, 2 runs (10 atoms, 36 k-points): 15 s (bands at 5 k-points) and 38 s (bands at 64 k-points) on 4 vCPUs (AMD EPYC).", "Our DFT code, HSE06 single point (10 atoms, 4×4×4 k-mesh): 2.8 min on 16 vCPUs (AMD EPYC).", "Our DFT code, r²SCAN single point with band energies (10 atoms, 4×4×4 k-mesh, bands at 4 k-points): 24 s on 4 vCPUs (AMD EPYC).", "Our DFT code, r²SCAN DFPT Γ-point phonons, permittivity and Born charges with their ground state (10 atoms, 100 k-points, further k-points of its own for the field's response): 2.2 min on 16 vCPUs (AMD EPYC).", "pydefect, finite-size charge corrections, 12 runs: 2 to 3 s each on 4 vCPUs (AMD EPYC), summing to 32 s.", "Its runs, timed or not, include those on the perfect crystal, and any on an element, but not those behind its hull of competing phases."]}}